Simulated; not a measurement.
{"formula": "NaCu2O2", "space_group": "Pnma", "property": "magnetic ground state among collinear orders", "method": {"name": "r²SCAN+U (U = 3 eV on Cu)", "program": "dft", "known_error": "It can choose the wrong order, or give one to a crystal that really has none, and on three antiferromagnets of divalent Cu in our tests, r²SCAN with a U made the strongest coupling 1.3 to 1.9 times the measured one. Its competing phases and elements may have used one too. Put on one zero, their energies agreed within 0.13 meV per atom in nine of ten, but about one magnetic run in fifty ended in another state."}, "notes": ["The moments are spins alone, and a site's is that within a sphere whose radius is about 0.4 of its atom's shortest bond.", "A label such as Cu2 counts that element's sites, in the structure's order.", "In our tests on ten oxides and oxychlorides of divalent Cu, the gap in r²SCAN with a U missed measured ones by 0.4 eV on average, and was from 1.0 too narrow to 0.4 too wide."], "caution": "Some of these results are doubtful; see the notes after them.", "values": {"magnetic_order": "antiferromagnetic", "kind_of_order_is_decided_in_this_method": true, "net_moment_μB_per_formula_unit": 0.0, "site_moments_μB": {"Cu2": [0.64, -0.64], "O1": [0.18, -0.18], "O2": [0.17, -0.17]}, "list_of_orders": [{"order": "the ground state's order (spins opposed in none of the Cu2–Cu2 pairs at 2.92 Å, all at 3.65 Å and half at 4.79 Å)", "energy_meV_per_magnetic_atom": -1.2}, {"order": "spins opposed in none of the Cu2–Cu2 pairs at 2.92 Å, none at 3.65 Å and half at 4.79 Å", "energy_meV_per_magnetic_atom": -1.1}, {"order": "spins opposed in none of the Cu2–Cu2 pairs at 2.92 Å, all at 3.65 Å and all at 4.79 Å", "energy_meV_per_magnetic_atom": -0.4}, {"order": "spins opposed in none of the Cu2–Cu2 pairs at 2.92 Å, all at 3.65 Å and none at 4.79 Å", "energy_meV_per_magnetic_atom": -0.3}, {"order": "parallel spins", "energy_meV_per_magnetic_atom": 0}, {"order": "spins opposed in all of the Cu2–Cu2 pairs at 2.92 Å, half at 3.65 Å and half at 4.79 Å", "energy_meV_per_magnetic_atom": 12.0}]}, "structure": {"cell": {"a": 6.139, "b": 2.924, "c": 13.163}, "sites": [["Na", "4c", 0.1496, 0.25, 0.0771], ["Cu", "4c", 0.1097, 0.25, 0.7574], ["Cu", "4c", 0.1367, 0.25, 0.3899], ["O", "4c", 0.0764, 0.25, 0.6179], ["O", "4c", 0.1451, 0.25, 0.8981]], "relaxed_in": "r²SCAN+U (U = 3 eV on Cu)", "starting_structure": "a calculated one from the Materials Project"}, "measured": ["The measured magnetic order is antiferromagnetic, in a spiral, at 3 K, by resonant magnetic x-ray scattering, on a single crystal (Leininger et al., arXiv:0912.0168, 2009).", "The measured ordered moment of its Cu atoms is 0.56 μB, on the magnetic Cu²⁺ site, by neutron diffraction (quoted by Choi et al., arXiv:cond-mat/0511116, 2005).", "A real order can be non-collinear, or repeat over a longer distance than any of the few arrangements that are calculated.", "An ordered moment that is measured by neutrons includes the orbital part, and in an antiferromagnet is lowered by zero-point fluctuations of the spins, while a calculated one is the spin within a sphere."], "ground_state": {"method": "r²SCAN+U", "program": "dft", "energy_above_hull_meV_per_atom": 0}, "notes_on_the_results": {"notes": ["By their coarse meshes of k-points, the list's energies can be several meV off.", "Spins are parallel out to 2.92 Å, and opposed in all of the Cu2–Cu2 pairs at 3.65 Å and in half at 4.79 Å.", "This is the lowest state found from 11 collinear starts. The list's distances and energies, per magnetic atom, are from rougher runs with fewer k-points, on the structure relaxed from parallel spins. With the full k-points, and relaxed only where that promised a gain, this state lies 1.2 meV per magnetic atom below parallel spins. Relaxing this order promised next to no gain, so its structure is the one to which the parallel start relaxed. The list leaves out further states, from −0.2 up. The atoms that count as magnetic here are half of the Cu.", "The electrons with a U may settle in several states, and this is the lowest that a search found in this cell."]}}